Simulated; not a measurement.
{"title": "N₂H₄(g) → N₂H₃* + H*, at an adatom and the nearest rest atom (bare Ga and bare N) on GaN(000-1)-2×2 with Ga adatoms", "sort": "dissociative adsorption", "process": "epitaxy on GaN from the vapour, or its doping, pretreatment or contamination", "equation": "N₂H₄(g) → N₂H₃* + H*", "surface": "GaN(000-1)-2×2 with Ga adatoms: the face that ends in N, with one adatom over a hollow and one rest atom in each 2×2 unit. It is clean. The site is an adatom and the nearest rest atom (Ga and N), which are bare. In the equation, * marks a group on the surface.", "molecules": ["hydrazine"], "series": [{"series": "dissociative adsorption, as the reaction changes (crystal: GaN; face: (000-1)-2×2 with metal adatoms; cover of the other sites: none; at an adatom and the nearest rest atom (bare Ga and bare N))", "what_changes": "the reaction", "here": "N₂H₄(g) → N₂H₃* + H*"}, {"series": "dissociative adsorption, as the face changes (reaction: N₂H₄(g) → N₂H₃* + H*; crystal: GaN; cover of the other sites: none)", "what_changes": "the face", "here": "(000-1)-2×2 with metal adatoms, at an adatom and the nearest rest atom (bare Ga and bare N)"}, {"series": "dissociative adsorption, as the crystal changes (reaction: N₂H₄(g) → N₂H₃* + H*; face: (000-1)-2×2 with metal adatoms; cover of the other sites: none; site: an adatom and the nearest rest atom)", "what_changes": "the crystal", "here": "GaN, at an adatom and the nearest rest atom (bare Ga and bare N)"}], "method": {"slab": "The slab has 8 atomic layers, and was built at the bulk's r²SCAN+rVV10 lattice constants. Its lowest two layers are held, as is the underside's ending of H on three dangling bonds in four and NH₃ on the fourth. The top's reconstruction and cover were chosen, and weren't tested against others. For this record DFT relaxed all but the 45 held atoms of the slab's 120 (Ga₅₁N₅₁H₁₈), in a periodic cell of 11.01 by 11.01 Å at 120° (1.05 nm²) that is 27.5 Å high.", "dft": "Plane-wave PAW DFT in our DFT code, with a cutoff of 510 eV (around which the plane waves fade out), a 2×2 mesh of k-points shifted from Γ by 0.5 and 0.5 of a step, Gaussian smearing of 0.02 eV and a dipole correction. Each gas is one molecule in a box, at the same cutoff. Structures were converged on r²SCAN+rVV10's own forces, to 0.03 eV/Å unless a doubt says otherwise, by our optimiser, in which a learned potential only chooses the next point. Each energy is then a single point with a search for lower electronic states, magnetic ones included. The values in HSE06-D3(BJ), rev-vdW-DF2 and RPBE are such single points on r²SCAN+rVV10's structures, and not those methods' own minima or saddles. RPBE has no dispersion term, so can put a state that dispersion binds, as it does a large adsorbed molecule, far too high.", "search": "Paths were searched with the potential PET-MAD (PET-MAD-S 1.6, learned from r²SCAN without spin), with D3(BJ) added. From 2 choices of reacting atoms it relaxed 100 poses with the bonds half made, tried to climb from 9 of them to saddles, and drove the bonds from 10 other starts, and found 13 paths, repeats included. The choices were of these sorts: N₂H₃ goes to the Ga adatom and H to the N rest atom; N₂H₃ goes to the N rest atom and H to the Ga adatom. 2 of the lowest paths were then tried in DFT. The record gives one that runs downhill from the gas if there is one, and otherwise the lowest, preferring those without side reactions. Each saddle has a negative curvature in DFT, and was followed down on both sides. A lower path, or another reaction altogether, may exist. Any barrier between the gas and the path's start wasn't searched for in DFT.", "zero_point_terms": "They are harmonic, from the vibrations of 14 atoms at and around the reacting bonds, with all the others held. Each is for r²SCAN+rVV10's own states, and needn't suit a method whose value is between others.", "warnings": "The optimiser's points go through the program's interface for dynamics, which can warn of a trajectory's energy whenever the search jumps to an unrelated structure. A real change of electronic state at a given structure shows against its single point, and is then listed as a doubt."}, "known_errors": ["This sort of step missed our check against measurements. Against 3 measured activation energies of hydrides' and HCl's sticking on Si(001) and Ge(001), with zero-point terms added and the lowest of our mechanisms for each, r²SCAN+rVV10 was off by 0.33 eV on average (98% of their mean size), and too low in each. On the same structures the error was 0.26 eV (77%) in HSE06-D3(BJ), 0.21 eV (62%) in rev-vdW-DF2, 0.19 eV (57%) in RPBE. An apparent activation energy of sticking is only a rough measure of the saddle's energy from the gas.", "In 94 random steps of this kind, a second search with two to four times the tries found a path more than 0.1 eV lower, or one with no barrier, in 6, where barriers averaged 1.0 eV. Six slower ones hadn't ended, and neither search can find a mechanism that wasn't among its routes.", "On our structures, mostly of non-metals, VASP's single points repeated 133 of r²SCAN+rVV10's barriers to 0.008 eV on average (1% of their mean size), and 159 reaction energies to 0.012 eV (1%). A finer k-mesh moved such values by under 0.01 eV on average (under 1%), and by 0.17 eV at most.", "Energies are electronic ones, extrapolated to no smearing, with no zero-point, thermal or entropy terms and no spin–orbit coupling. They hold for this slab and coverage, and the slab's size wasn't varied for this case."], "reacting_bonds": {"site_and_mechanism": "N₂H₃ goes to the Ga adatom and H to the N rest atom", "bonds_to_form": ["N122–Ga119", "H123–N4"], "bonds_to_break": ["N122–H123"]}, "outcome": "One saddle was found on the path.", "values": [{"quantity": "barrier", "definition": "The energy of the saddle less that of the path's start.", "eV": {"r²SCAN+rVV10": 0.41, "HSE06-D3(BJ)": 0.45, "rev-vdW-DF2": 0.29, "RPBE": 0.36}, "agreement": "The slab's 3 methods with dispersion span 0.16 eV, or 39% of r²SCAN+rVV10's value.", "zero_point_term_to_add_eV": {"r²SCAN+rVV10": -0.15}}, {"quantity": "saddle's energy from the gas", "definition": "The energy of the saddle less that of the reactants apart. It's negative where the saddle lies below the gas's level.", "eV": {"r²SCAN+rVV10": -1.47, "HSE06-D3(BJ)": -1.45, "rev-vdW-DF2": -1.33, "RPBE": -0.71}, "agreement": "The slab's 3 methods with dispersion agree on the sign, and span 0.14 eV, or 10% of r²SCAN+rVV10's value. RPBE, without dispersion, has the same sign as r²SCAN+rVV10.", "zero_point_term_to_add_eV": {"r²SCAN+rVV10": -0.06}}, {"quantity": "reverse barrier", "definition": "The energy of the saddle less that of the path's end.", "eV": {"r²SCAN+rVV10": 1.4, "HSE06-D3(BJ)": 1.56, "rev-vdW-DF2": 1.27, "RPBE": 1.54}, "agreement": "The slab's 3 methods with dispersion span 0.29 eV, or 21% of r²SCAN+rVV10's value.", "zero_point_term_to_add_eV": {"r²SCAN+rVV10": -0.1}}, {"quantity": "adsorption energy", "definition": "The energy of the path's start less that of the reactants apart. It's negative where the gas binds, before it reacts. Only places near the reacting sites were searched.", "eV": {"r²SCAN+rVV10": -1.88, "HSE06-D3(BJ)": -1.9, "rev-vdW-DF2": -1.62, "RPBE": -1.08}, "agreement": "The slab's 3 methods with dispersion agree on the sign, and span 0.28 eV, or 15% of r²SCAN+rVV10's value. RPBE, without dispersion, has the same sign as r²SCAN+rVV10.", "zero_point_term_to_add_eV": {"r²SCAN+rVV10": 0.1}}, {"quantity": "reaction energy", "definition": "The energy of the path's end less that of the reactants apart. It's negative where the step releases energy. The product is the minimum in which this path ends, and may not be the lowest.", "eV": {"r²SCAN+rVV10": -2.87, "HSE06-D3(BJ)": -3.01, "rev-vdW-DF2": -2.6, "RPBE": -2.25}, "agreement": "The slab's 3 methods with dispersion agree on the sign, and span 0.41 eV, or 14% of r²SCAN+rVV10's value. RPBE, without dispersion, has the same sign as r²SCAN+rVV10.", "zero_point_term_to_add_eV": {"r²SCAN+rVV10": 0.04}}], "rate_constants": {"about": "log₁₀ of rates in s⁻¹ over one saddle at one site, by harmonic transition-state theory. Each takes its method's energies, and r²SCAN+rVV10's quantum vibrations of the atoms that the zero-point terms cover, with those under 50 cm⁻¹ raised to that. The spread is that of the methods with dispersion. It isn't the whole error, since tunnelling, other paths, anharmonic motion and the other atoms' entropy are left out. None is given where a barrier is too low for the theory, or from a molecule that the method binds by under 3kT. They haven't been checked against measurements, and aren't rates of growth or etching.", "tables": [{"of": "From the path's start over the saddle. The molecule can desorb instead, so this doesn't rank gases by how readily they react.", "rates": [{"celsius": 700, "log10_per_second": {"r²SCAN+rVV10": 11.3, "HSE06-D3(BJ)": 11.1, "rev-vdW-DF2": 11.9, "RPBE": 11.5}, "spread_in_decades": 0.8}, {"celsius": 900, "log10_per_second": {"r²SCAN+rVV10": 11.6, "HSE06-D3(BJ)": 11.4, "rev-vdW-DF2": 12.1, "RPBE": 11.8}, "spread_in_decades": 0.7}, {"celsius": 1100, "log10_per_second": {"r²SCAN+rVV10": 11.8, "HSE06-D3(BJ)": 11.7, "rev-vdW-DF2": 12.2, "RPBE": 12.0}, "spread_in_decades": 0.5}]}, {"of": "Backwards from the path's end over the saddle.", "rates": [{"celsius": 700, "log10_per_second": {"r²SCAN+rVV10": 5.3, "HSE06-D3(BJ)": 4.4, "rev-vdW-DF2": 5.9, "RPBE": 4.5}, "spread_in_decades": 1.5}, {"celsius": 900, "log10_per_second": {"r²SCAN+rVV10": 6.4, "HSE06-D3(BJ)": 5.7, "rev-vdW-DF2": 7.0, "RPBE": 5.8}, "spread_in_decades": 1.3}, {"celsius": 1100, "log10_per_second": {"r²SCAN+rVV10": 7.3, "HSE06-D3(BJ)": 6.7, "rev-vdW-DF2": 7.7, "RPBE": 6.7}, "spread_in_decades": 1.0}]}]}, "states": {"about": "All of these are r²SCAN+rVV10's, unless a key names another method. An atom's number is its place in the cell, and a bonded neighbour is any atom within about 1.3 times the sum of the covalent radii, which at a saddle can be a mere contact. Energies count from the surface before the step, with any arriving gas far away. An imaginary wavenumber is from DFT's curvature along a direction that the optimiser's model gave, so its size is a lower limit. Stiff vibrations are the harmonic ones above 1300 cm⁻¹, of the atoms around the reacting bonds alone. A slab's gap and edges are those of the whole thin slab at its k-points, surface states and underside included, so they aren't the material's own. Those points omit Γ, so they can overstate even the slab's gap, and serve only to compare states. Where a molecule has no bound empty level, its LUMO is a state of its box. The dipole is the whole cell's, and is positive where its positive end is on top.", "in_order": [{"state": "the surface before the step", "is": "a minimum", "bonded_neighbours_Å": {"N4": "Ga16 1.85, Ga13 1.85, Ga18 1.85", "Ga119": "N5 1.95, N8 1.95, N10 1.95"}, "bader_charges_e": {"N4": -1.61, "Ga119": 1.39}, "gap_eV": {"r²SCAN+rVV10": 1.23, "HSE06-D3(BJ)": 1.93}, "band_edges_from_the_vacuum_eV": {"r²SCAN+rVV10": {"highest_filled": -5.01, "lowest_empty": -3.78}, "HSE06-D3(BJ)": {"highest_filled": -5.23, "lowest_empty": -3.3}}, "dipole_e_Å": -0.21}, {"state": "the arriving gas", "is": "a molecule of N₂H₄", "lengths_Å": {"N122–H123": 1.01}, "stiff_vibrations_per_cm": [1306, 1338, 1673, 1688, 3439, 3452, 3548, 3554], "bonded_neighbours_Å": {"N122": "H123 1.01, H124 1.02, N121 1.43", "H123": "N122 1.01"}, "bader_charges_e": {"N122": -0.69, "H123": 0.35}, "homo_lumo_gap_eV": {"r²SCAN+rVV10": 5.76, "HSE06-D3(BJ)": 6.3}}, {"state": "the path's start", "is": "a minimum", "energy_eV": -1.88, "lengths_Å": {"N122–Ga119": 2.04, "H123–N4": 3.98, "N122–H123": 1.02}, "stiff_vibrations_per_cm": [1496, 1615, 1686, 3071, 3431, 3449, 3523], "bonded_neighbours_Å": {"N4": "Ga13 1.86, Ga16 1.86, Ga18 1.87", "Ga119": "N10 1.97, N8 1.98, N5 1.98, N122 2.04", "N122": "H124 1.02, H123 1.02, N121 1.46, Ga119 2.04", "H123": "N122 1.02"}, "bader_charges_e": {"N4": -1.62, "Ga119": 1.6, "N122": -0.79, "H123": 0.42, "sum over the atoms from the gas": 0.15}, "gap_eV": {"r²SCAN+rVV10": 1.19, "HSE06-D3(BJ)": 1.89}, "dipole_e_Å": 0.26}, {"state": "the saddle", "is": "a saddle", "energy_eV": -1.47, "lengths_Å": {"N122–Ga119": 2.04, "H123–N4": 1.43, "N122–H123": 1.27}, "angles_deg": {"H123–N122–Ga119": 99, "N122–H123–N4": 167}, "imaginary_wavenumber_per_cm": 1149, "stiff_vibrations_per_cm": [1409, 1544, 1579, 1673, 3415, 3472, 3511], "bonded_neighbours_Å": {"N4": "Ga13 1.89, Ga16 1.90, Ga18 1.90", "Ga119": "N5 1.98, N8 1.98, N122 2.04, N10 2.13", "N122": "H124 1.02, H123 1.27, N121 1.44, Ga119 2.04", "H123": "N122 1.27"}, "bader_charges_e": {"N4": -1.6, "Ga119": 1.53, "N122": -0.82, "H123": 0.49, "sum over the atoms from the gas": 0.08}, "gap_eV": {"r²SCAN+rVV10": 1.14, "HSE06-D3(BJ)": 1.88}, "dipole_e_Å": -0.03}, {"state": "the path's end", "is": "a minimum", "energy_eV": -2.87, "lengths_Å": {"N122–Ga119": 1.85, "H123–N4": 1.02, "N122–H123": 4.2}, "stiff_vibrations_per_cm": [1407, 1675, 3390, 3468, 3512, 3535], "bonded_neighbours_Å": {"N4": "H123 1.02, Ga13 1.91, Ga16 1.92, Ga18 1.94", "Ga119": "N122 1.85, N5 2.05, N10 2.07, N8 2.08", "N122": "H124 1.01, N121 1.45, Ga119 1.85", "H123": "N4 1.02"}, "bader_charges_e": {"N4": -1.49, "Ga119": 1.63, "N122": -0.88, "H123": 0.38, "sum over the atoms from the gas": -0.14}, "gap_eV": {"r²SCAN+rVV10": 1.03, "HSE06-D3(BJ)": 1.85}, "dipole_e_Å": -0.55}]}, "structures": {"about": "Positions in Å of the reacting groups and the atoms that hold them, with the vacuum along +z. The slab is periodic in its plane, so two bonded atoms may be printed a cell apart. The minima and saddles are r²SCAN+rVV10's.", "the path's start": "N4 4.57 1.61 16.67; N5 1.90 3.28 16.71; N8 4.47 4.76 16.72; N10 1.91 6.23 16.76; Ga13 3.73 0.11 15.96; Ga16 6.29 1.59 15.96; Ga18 3.71 3.10 15.92; Ga119 2.77 4.74 17.72; N121 4.45 3.03 19.37; N122 3.23 3.83 19.49; H123 2.47 3.17 19.67; H124 3.33 4.39 20.33; H125 4.30 2.39 18.56; H126 5.13 3.68 18.98", "the saddle": "N4 4.53 1.67 16.70; N5 1.90 3.25 16.65; N8 4.49 4.75 16.63; N10 1.94 6.18 16.82; Ga13 3.72 0.11 15.99; Ga16 6.29 1.60 16.00; Ga18 3.69 3.13 15.81; Ga119 2.89 4.54 17.78; N121 5.07 3.27 19.54; N122 3.81 3.07 18.87; H123 4.13 2.29 17.92; H124 3.21 2.54 19.51; H125 5.74 3.46 18.79; H126 5.02 4.11 20.10", "the path's end": "N4 4.58 1.60 16.56; N5 1.91 3.29 16.76; N8 4.46 4.75 16.74; N10 1.90 6.24 16.73; Ga13 3.69 0.04 15.92; Ga16 6.38 1.59 15.92; Ga18 3.66 3.20 15.93; Ga119 2.74 4.76 17.91; N121 3.95 6.06 20.01; N122 3.10 4.92 19.71; H123 4.57 1.61 17.58; H124 2.30 4.98 20.33; H125 4.90 5.75 19.85; H126 3.80 6.82 19.35"}, "run_times": ["relaxations with the learned potential PET-MAD and D3(BJ) (120 atoms): 26 s on 8 vCPUs (Intel Xeon).", "search for the step's paths with the learned potential PET-MAD and D3(BJ) (126 atoms): 3,313 s on 16 vCPUs (AMD EPYC).", "r²SCAN+rVV10 relaxation in our DFT code, with the learned potential PET-MAD choosing the steps, 4 runs (120 to 126 atoms): 55 to 220 s each on 16 vCPUs (AMD EPYC, Intel Xeon).", "r²SCAN+rVV10 single point in our DFT code, with a search for lower electronic states, 7 runs (120 to 126 atoms): 131 to 219 s each on 16 vCPUs (AMD EPYC, AMD EPYC 9755, Intel Xeon).", "r²SCAN+rVV10 relaxation of a molecule in our DFT code, with the learned potential PET-MAD choosing the steps (6 atoms): 17 s on 8 vCPUs (AMD EPYC).", "r²SCAN+rVV10 single point of a molecule in our DFT code, with a search for lower electronic states (6 atoms): 16 s on 8 vCPUs (AMD EPYC).", "r²SCAN+rVV10 search for saddles and their ends in our DFT code, with the learned potential PET-MAD choosing the steps (126 atoms): 1,628 s on 16 vCPUs (Intel Xeon).", "rev-vdW-DF2 single point of a molecule in our DFT code, with a search for lower electronic states (6 atoms): 9 s on 8 vCPUs (AMD EPYC).", "RPBE single point of a molecule in our DFT code, with a search for lower electronic states (6 atoms): 6 s on 8 vCPUs (AMD EPYC).", "HSE06-D3(BJ) single point of a molecule in our DFT code, with a search for lower electronic states (6 atoms): 14 s on 8 vCPUs (AMD EPYC).", "rev-vdW-DF2 single point in our DFT code, with a search for lower electronic states (120 atoms): 91 s on 16 vCPUs (AMD EPYC).", "RPBE single point in our DFT code, with a search for lower electronic states (120 atoms): 56 s on 16 vCPUs (AMD EPYC).", "HSE06-D3(BJ) single point in our DFT code, with a search for lower electronic states (120 atoms): 28 s on one H200.", "rev-vdW-DF2 single points on 3 structures in our DFT code, with a search for lower electronic states (126 atoms): 611 s on 16 vCPUs (Intel Xeon).", "RPBE single points on 3 structures in our DFT code, with a search for lower electronic states (126 atoms): 597 s on 16 vCPUs (Intel Xeon).", "HSE06-D3(BJ) single points on 3 structures in our DFT code, with a search for lower electronic states (126 atoms): 65 s on one H100.", "r²SCAN+rVV10 force constants by finite differences in our DFT code, 4 runs (120 to 126 atoms): 1,086 to 1,711 s each on 16 vCPUs (AMD EPYC, AMD EPYC 9755, Intel Xeon).", "r²SCAN+rVV10 force constants by finite differences in our DFT code (6 atoms): 58 s on 8 vCPUs (AMD EPYC)."]}